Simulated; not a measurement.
{"formula": "BaAgAsSe3", "space_group": "C2/m", "property": "dielectric response", "method": {"name": "r²SCAN perturbation theory for the field, and r²SCAN+rVV10 finite displacements for the vibrations, at 0 K", "program": "our DFT code", "known_error": "In our tests against measurements, in r²SCAN, electronic permittivities over 5, in transition metals' compounds, were typically 16% too high (12 crystals)."}, "notes": ["In our tests on crystals that have gaps under 1.5 eV and no Pb or Bi, the electronic permittivity was up to 40% off.", "The indices and the reflectance, at normal incidence, hold well below the gap and above the vibrations, and the polarisability is by Clausius and Mossotti's relation. A single permittivity is a mean over directions, and the single index and the reflectance follow from the mean electronic permittivity. The principal indices are listed lowest first, and the birefringence is their spread.", "Tensors have x along a and y in the plane of a and b, and a Born tensor is that of the atom at its site's listed position, with a row for each direction of the field. An element's sites are numbered in the structure's order.", "The listed frequencies are harmonic, at Γ and transverse, with each degenerate set given once, and a negative one is imaginary. Stability away from Γ wasn't calculated.", "The remaining notes are on the crystal's structure and ground state.", "r²SCAN+rVV10 puts Cu's and Ag's filled d levels too high, so such a compound's gap is typically 0.6 to 1.1 eV too narrow, and can close."], "caution": "Some of these results are doubtful; see the notes after them.", "structure": {"cell": {"a": 10.785, "b": 7.603, "c": 8.887, "beta": 113.32}, "sites": [["Ag", "4g", 0, 0.1934, 0], ["Ba", "4i", 0.2078, 0, 0.6751], ["As", "4i", 0.4098, 0, 0.32], ["Se", "4i", 0.239, 0, 0.0578], ["Se", "8j", 0.0462, 0.2474, 0.3066]], "relaxed_in": "r²SCAN+rVV10", "starting_structure": "a calculated one from the Alexandria database"}, "values": {"static_permittivity": null, "electronic_permittivity": 7.67, "ionic_permittivity": null, "refractive_index": 2.77, "principal_refractive_indices": [2.645, 2.75, 2.908], "birefringence": 0.263, "reflectance_below_the_gap": 0.22, "electronic_polarisability_Å3_per_formula_unit": 27.6, "static_permittivity_tensor": null, "electronic_permittivity_tensor": [[7.63, 0, 0.72], [0, 7.56, 0], [0.72, 0, 7.83]], "born_charges_e": [{"site": "Ag", "mean": 1.18, "tensor": [[1.56, 0, 0.12], [0, 0.93, 0], [0.11, 0, 1.05]]}, {"site": "Ba", "mean": 3.0, "tensor": [[3.12, 0, 0.27], [0, 2.88, 0], [-0.14, 0, 2.99]]}, {"site": "As", "mean": 1.76, "tensor": [[1.14, 0, 2.03], [0, 1.78, 0], [0.78, 0, 2.36]]}, {"site": "Se1", "mean": -1.84, "tensor": [[-1.57, 0, -1.56], [0, -0.76, 0], [-0.15, 0, -3.18]]}, {"site": "Se2", "mean": -2.05, "tensor": [[-2.13, 0.3, -0.43], [0.67, -2.42, 0.14], [-0.3, 0.25, -1.61]]}], "infrared_active_frequencies_cm-1": [-29, 42, 53, 57, 76, 84, 93, 129, 133, 140, 150, 173, 218, 223, 265], "permittivity_that_each_adds": null, "other_optical_frequencies_cm-1": [6, 30, 36, 54, 54, 60, 73, 91, 102, 103, 127, 134, 147, 159, 175, 213, 219, 273], "highest_polar_longitudinal_frequency_cm-1": 286}, "ground_state": {"method": "r²SCAN+rVV10", "program": "our DFT code", "energy_above_hull_meV_per_atom": 78, "magnetic_order": "none"}, "repeats": [{"of": "the dielectric response", "report": ["Where the record gives no value, any figure that this repeat has for it isn't a value either.", "VASP calculated the response to a field from finite fields, and the vibrations at Γ from displacements in r²SCAN+rVV10, for the crystal as our DFT code relaxed it.", "Electronic permittivity ε∞, with the ions held: 7.61 along b, and from 7.06 to 8.52 in the plane of a and c, with a mean of 7.73. Well below the gap and above the vibrations, the mean gives a refractive index of 2.780, and the birefringence is 0.262.", "Born charges in e, as means over directions: Ag +1.18 (principal values +0.93, +1.02 and +1.58), Ba +2.99, As +1.76 (principal values +0.22, +1.78 and +3.30), Se1 −1.84 (principal values −3.55, −1.20 and −0.76), Se2 −2.05 (principal values −2.89, −1.84 and −1.41).", "The static permittivity is too unsure to count as a result. A vibration at Γ is imaginary, at 29i cm⁻¹, so in r²SCAN+rVV10 the crystal would distort, unless zero-point motion or heat holds it. The ions' response holds only at a minimum. Moving the atoms along the vibration at 29i cm⁻¹ would lower the space group to C2. From the electrons and the real vibrations alone, the static permittivity would be 14.2 along b, and from 11.7 to 20.9 in the plane of a and c, with a mean of 15.6. That leaves out a polar vibration that came out imaginary or at zero, so a real crystal's value may be far higher for a field along that vibration's dipole.", "Optical vibrations at Γ, without the longitudinal shift, run from 29i to 274 cm⁻¹, and number 33. The lowest one's kinetic energy is 51% Se, 39% Ba and 10% Ag, and the highest one's 51% Se and 49% As. With the field that a long polar wave brings, the highest frequency in any direction is 286 cm⁻¹.", "By site, the lowest vibration's kinetic energy is 39% Ba, 36% Se1, 14% Se2 and 10% Ag.", "VASP's response to a field is on a fixed k-mesh, and unlike our DFT code's has no test of its own error. We set its finite fields up to 2.5 times as strong as those from which VASP warns of tunnelling.", "VASP gives no static permittivity. The ions' response is given only at a minimum."]}], "notes_on_the_results": {"notes": ["The least direct gap is only 1.05 eV in r²SCAN+rVV10, whose gaps are usually too narrow, so the electronic permittivity and the figures that grow with it may be too large. In our tests r²SCAN's ε∞ was 7% above measurement in GaAs, but 29% in Cu₂O, whose band edge has d states.", "The static permittivity is too unsure to count as a result. A vibration at Γ is imaginary, at 29i cm⁻¹, so in r²SCAN+rVV10 the crystal would distort, unless zero-point motion or heat holds it. The ions' response holds only at a minimum. Moving the atoms along the vibration at 29i cm⁻¹ would lower the space group to C2. From the electrons and the real vibrations alone, the static permittivity would be 14.2 along b, and from 11.7 to 21.1 in the plane of a and c, with a mean of 15.7. That leaves out a polar vibration that came out imaginary or at zero, so a real crystal's value may be far higher for a field along that vibration's dipole.", "The lowest optical vibration's kinetic energy is 51% Se, 39% Ba and 10% Ag, and the highest one's 51% Se and 49% As.", "By site, the lowest vibration's kinetic energy is 39% Ba, 36% Se1, 14% Se2 and 10% Ag.", "The structure's symmetry forbids piezoelectricity."]}, "run_times": {"this_property": ["Our DFT code, r²SCAN+rVV10 finite-difference Γ-point phonons with their ground state, 2 runs (12 atoms): 3.8 min (75 k-points) and 11 min (288 k-points) on 16 vCPUs (Intel Xeon).", "Our DFT code, r²SCAN DFPT permittivity and Born charges with their ground state (12 atoms, 75 k-points, further k-points of its own for the field's response): 88 s on 16 vCPUs (Intel Xeon).", "Together these used 4.4 vCPU-hours."]}}